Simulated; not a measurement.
{"formula": "Sr2Ge2Se5", "space_group": "P2_1/c", "property": "effective masses", "method": {"name": "r²SCAN+rVV10 without spin–orbit coupling or phonons, as the bare bands' conductivity masses, averaged over each edge's carriers at 300 K", "program": "The DFT code and BoltzTraP2 26.3.1", "known_error": "In our tests against HSE06 with spin–orbit coupling, r²SCAN's mean masses were 8% off for the electrons of 12 semiconductors and 13% off for the holes of nine, which were mostly too light."}, "notes": ["A carrier's mass is the harmonic mean over directions.", "The distance to the next band is the least at one k-point, among the states within 0.1 eV of the edge.", "Coordinates of k are in the reciprocal axes of the conventional cell.", "The remaining notes are on the crystal's structure and ground state.", "The gap in r²SCAN+rVV10 is typically 20 to 30% too narrow, by our tests."], "structure": {"cell": {"a": 8.451, "b": 12.29, "c": 12.094, "beta": 130.58}, "sites": [["Sr", "4e", 0.0142, 0.1625, 0.4685], ["Sr", "4e", 0.4597, 0.6971, 0.5211], ["Ge", "4e", 0.1589, 0.0507, 0.1638], ["Ge", "4e", 0.4861, 0.0195, 0.6879], ["Se", "4e", 0.0656, 0.2056, 0.2214], ["Se", "4e", 0.0996, 0.0887, 0.9406], ["Se", "4e", 0.253, 0.5575, 0.9575], ["Se", "4e", 0.3224, 0.5079, 0.286], ["Se", "4e", 0.4776, 0.7125, 0.7928]], "relaxed_in": "r²SCAN+rVV10", "starting_structure": "a calculated one from the Materials Project"}, "values": {"electron_mass_mₑ": 0.5, "electron_masses_by_direction_mₑ": {"at 18° from the normal to the ab plane": 0.27, "along b": 0.64, "at 18° from a": 1.4}, "electron_density_of_states_mass_mₑ": 0.57, "effective_density_of_conduction_states_at_300_K_per_cm3": 1.1e+19, "conduction_bottom_at": "zone-boundary point k = (0.5, 0, 0)", "distance_to_the_next_conduction_band_eV": 0.25, "hole_mass_mₑ": 1.4, "hole_masses_by_direction_mₑ": {"at 14° from a": 0.76, "at 14° from the normal to the ab plane": 1.6, "along b": 4.2}, "hole_density_of_states_mass_mₑ": 1.9, "effective_density_of_valence_states_at_300_K_per_cm3": 6.8e+19, "valence_top_at": "zone-boundary point k = (0.5, 0, 0)", "distance_to_the_next_valence_band_eV": 0.0}, "ground_state": {"method": "r²SCAN+rVV10", "program": "dft", "energy_above_hull_meV_per_atom": 0, "magnetic_order": "none"}, "run_times": {"this_property": ["r²SCAN+rVV10 single point with band energies, 6 runs (36 atoms, 12 k-points): from 34 s (bands at 24 k-points) to 3.3 min (bands at 320 k-points) on 16 vCPUs (AMD EPYC), summing to 14 min.", "BoltzTraP2, band interpolation and Boltzmann transport (36 atoms, 9 bands, 642 irreducible k-points): 13 s on 4 vCPUs (AMD EPYC).", "Together these used 3.8 vCPU-hours."]}}